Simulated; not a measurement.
{"formula": "NiSeO3", "space_group": "Pnma", "property": "surface energy and band edges", "of": {"face": "(1 1 0)", "termination": "half a plane of Se2O2, with O at 0.27 Å beneath it as cut"}, "method": {"name": "r²SCAN+U (U = 2.4 eV on Ni) on a slab, with HSE06 for the band edges that are marked so", "program": "dft", "known_error": "Magnets with a gap are untested, and on ten faces of other crystals ionisation energies were on average 0.8 eV too low in r²SCAN and 0.4 eV off in HSE06, and up to 1.7 and 1.1 too low. No slab in those tests had a U."}, "notes": ["The slab was started in the crystal's magnetic order, and no other was tried at the face.", "The band edges are the crystal's own, and leave out the face's states in the gap.", "The moments are sizes, for each element's outermost atoms, however deep those lie. Each is within a sphere whose radius is about 0.4 of its atom's shortest bond, so a change in that bond at the face changes the value by that alone.", "The cut leaves half of one plane on each side, and a face that ends in a whole plane can have very different values.", "The cut breaks 12.7 Ni–O (2.07 to 2.16 Å) bonds per nm², for the two new faces together.", "With a U, the d or f electrons at a face may have several states, and no other was sought.", "The slab is bare and stoichiometric. A learned potential (PET-OMat) chose its cut and starting positions, from which r²SCAN+U relaxed it, with its middle held. A reconstruction may have been missed.", "The remaining notes are on the crystal's structure and ground state.", "A real form can lie above another if it is made at high pressure or temperature. DFT can also misrank two forms, as r²SCAN puts rutile above anatase, and hcp Co above bcc.", "In our tests on oxides of divalent Mn or Ni, the gap in r²SCAN with a U was mostly too narrow, by up to 1.8 eV.", "r²SCAN+U can choose the wrong magnetic order, or give one to a crystal that really has none."], "structure": {"cell": {"a": 5.903, "b": 7.548, "c": 4.949}, "sites": [["Ni", "4a", 0, 0, 0], ["Se", "4c", 0.0212, 0.25, 0.4805], ["O", "4c", 0.0719, 0.25, 0.8237], ["O", "8d", 0.183, 0.0753, 0.361]], "relaxed_in": "r²SCAN+U (U = 2.4 eV on Ni)", "starting_structure": "a calculated one from the Materials Project", "slab": {"atoms": 100, "thickness_A": 23.2, "surface_cell": {"a": 4.95, "b": 9.58, "gamma": 90.0}}}, "values": {"surface_energy_J_per_m2": 0.57, "ionisation_energy_eV": 6.87, "electron_affinity_eV": 3.49, "ionisation_energy_hse06_eV": 7.42, "electron_affinity_hse06_eV": 2.99, "gap_at_face_eV": 2.85, "empty_surface_states_below_conduction_bottom_eV": 0.53, "tensile_surface_stress_averaged_over_directions_N_per_m": 0.2, "outer_atoms_move_out_from_slab_middle_A": {"Se": -0.01, "O": -0.12}, "moment_within_spheres_of_topmost_atoms_μB": {"Ni": 1.65}, "their_moment_within_spheres_in_the_crystal_μB": {"Ni": 1.71}}, "ground_state": {"method": "r²SCAN+U", "program": "dft", "energy_above_hull_meV_per_atom": 17, "magnetic_order": "antiferromagnetic"}, "notes_on_the_results": {"notes": ["The remaining notes are on the crystal's structure and ground state.", "The crystal lies 17 meV per atom above another structure of this formula, one from the Materials Project in space group C2/c."]}, "run_times": {"this_property": ["The learned potential PET-OMat, first guess at the structure, which DFT may not use (20 atoms): 10 s on 4 vCPUs (AMD EPYC).", "The learned potential PET-OMat, screening and relaxations of candidate slabs, 4 runs: from 1.7 min (at most 192 atoms, 1 face) to 5.0 min (at most 96 atoms, 11 faces) on 16 vCPUs (AMD EPYC), summing to 11 min.", "r²SCAN+U relaxation in a fixed cell (60 atoms, 9 k-points, spin-polarised, cell with vacuum, 5 steps): 79 s on 16 vCPUs (AMD EPYC).", "r²SCAN+U single point, 2 runs (spin-polarised): 33 s (20 atoms, 60 k-points) and 3.9 min (60 atoms, 12 k-points, cell with vacuum) on 4 vCPUs (Intel Xeon).", "r²SCAN+U relaxation in a fixed cell, 5 runs (spin-polarised, cell with vacuum): from 46 s (40 atoms, 12 k-points, 6 steps) to 2.7 min (100 atoms, 9 k-points, 7 steps) on 16 vCPUs (AMD EPYC), summing to 8.5 min.", "r²SCAN+U single point, 10 runs (spin-polarised): from 12 s (20 atoms, 90 k-points) to 4.0 min (100 atoms, 15 k-points, cell with vacuum) on 16 vCPUs, summing to 12 min.", "r²SCAN+U single point with band energies, 3 runs (spin-polarised, cell with vacuum): from 2.7 min (60 atoms, 15 k-points, bands at 29 k-points) to 6.7 min (100 atoms, 15 k-points, bands at 22 k-points) on 16 vCPUs (AMD EPYC), summing to 14 min.", "r²SCAN+U single point with band energies, 2 runs (20 atoms, bands at 1 k-point, spin-polarised): 18 s (24 k-points) and 24 s (54 k-points) on 4 vCPUs (AMD EPYC).", "HSE06 single point with band energies (20 atoms, 24 k-points, bands at 3 k-points, spin-polarised): 46 s on 16 vCPUs (AMD EPYC).", "HSE06 single point, 3 runs (6 k-points, spin-polarised, cell with vacuum): from 2.1 min (40 atoms) to 5.6 min (60 atoms) on 16 vCPUs (AMD EPYC), summing to 12 min.", "Together these used 16 vCPU-hours.", "These runs were for 3 cuts of its faces together."]}}